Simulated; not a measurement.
{"formula": "C8H8O2", "space_group": "P-1", "property": "Bader charges", "method": {"name": "r²SCAN+rVV10, with Bader's analysis of the density", "program": "our DFT code", "known_error": "In our tests on over 100 crystals, our DFT code's and VASP's mean charges of an element differed by 0.01 e in the median, and by about 0.3 e at most, in perchlorates, where our DFT code's match a calculation with all the electrons."}, "notes": ["Sites are numbered by element in the order of the structure's list, and are given only where an element's atoms differ by 0.05 e or more.", "A Bader charge is not an oxidation state: in a salt it's usually smaller, and in an alloy it also counts how the atoms share the space.", "Our own script averages the atoms' charges, and gives any maximum of the density on a bond between two like atoms of a non-metal or metalloid to those atoms.", "The remaining notes are on the crystal's structure and ground state.", "In a crystal of molecules, the gap in r²SCAN+rVV10 was typically 35 to 45% narrower than by G₀W₀ in our tests."], "values": {"mean_charges_e": {"C": 0.19, "H": 0.13, "O": -1.25}, "charges_of_unlike_sites_e": {"C1": -0.02, "C2": -0.01, "C3": -0.02, "C4": -0.02, "C5": -0.02, "C6": -0.03, "C7": -0.01, "C8": 1.61, "H1": 0.02, "H2": 0.02, "H3": 0.05, "H4": 0.04, "H5": 0.07, "H6": 0.07, "H7": 0.09, "H8": 0.66}, "mean_basin_volumes_Å3": {"C": 9.7, "H": 6.1, "O": 16.4}}, "structure": {"cell": {"a": 7.12, "b": 7.224, "c": 7.805, "alpha": 95.94, "beta": 108.78, "gamma": 118.36}, "sites": [["C", "2i", 0.0841, 0.3862, 0.1583], ["C", "2i", 0.1653, 0.3133, 0.3244], ["C", "2i", 0.1892, 0.1326, 0.2985], ["C", "2i", 0.2185, 0.4235, 0.5076], ["C", "2i", 0.2634, 0.063, 0.4506], ["C", "2i", 0.2909, 0.3539, 0.6604], ["C", "2i", 0.3139, 0.1728, 0.6329], ["C", "2i", 0.3912, 0.0958, 0.7923], ["H", "2i", 0.105, 0.7287, 0.9301], ["H", "2i", 0.1141, 0.5494, 0.2047], ["H", "2i", 0.1515, 0.0476, 0.1574], ["H", "2i", 0.1747, 0.3908, 0.0678], ["H", "2i", 0.2072, 0.5678, 0.5313], ["H", "2i", 0.2838, 0.9242, 0.4305], ["H", "2i", 0.3332, 0.441, 0.8021], ["H", "2i", 0.4821, 0.1405, 0.0595], ["O", "2i", 0.4249, 0.9435, 0.7734], ["O", "2i", 0.4242, 0.2017, 0.9581]], "relaxed_in": "r²SCAN+rVV10", "starting_structure": "a measured one from the Crystallography Open Database"}, "ground_state": {"method": "r²SCAN+rVV10", "program": "our DFT code", "energy_above_hull_meV_per_atom": 134, "magnetic_order": "none"}, "notes_on_the_results": {"notes": ["The remaining notes are on the crystal's structure and ground state.", "Its volume ends 6% smaller than in the measured structure from which it began. The calculation leaves out thermal and zero-point expansion."]}, "run_times": {"this_property": ["Our DFT code, r²SCAN+rVV10 single point with Bader charges (36 atoms, 144 k-points): 13 s on 16 vCPUs (AMD EPYC)."]}}